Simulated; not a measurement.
{"formula": "Li2CrVS4", "space_group": "C2/m", "property": "altermagnetism and spin splitting", "method": {"name": "r²SCAN", "program": "dft", "known_error": "Its classing of a given order agreed with a second analysis for all 137 antiferromagnets in our tests, so it is as sure as the calculated order and structure."}, "notes": ["These values belong to the calculated collinear order, which may well not be the real one, and another order would have others.", "In the calculated order, spins are opposed in all of the Cr–Cr pairs at 3.45 Å and in none of the V–V pairs at 3.45 Å. The real crystal's pattern can be another.", "The remaining notes are on the crystal's structure and ground state.", "r²SCAN can choose the wrong magnetic order, or give one to a crystal that really has none."], "caution": "The crystal's structure or ground state is in some doubt; see the notes after the results.", "values": {"is_altermagnet": false, "largest_spin_moment_within_a_sphere_μB": 2.68}, "structure": {"cell": {"a": 13.546, "b": 3.449, "c": 6.04, "beta": 116.56}, "sites": [["Li", "4i", 0.25, 0, 0.2507], ["Cr", "2a", 0, 0, 0], ["V", "2d", 0, 0.5, 0.5], ["S", "4i", 0.1135, 0, 0.7827], ["S", "4i", 0.3863, 0, 0.7224]], "relaxed_in": "r²SCAN", "starting_structure": "a calculated one from the Materials Project"}, "ground_state": {"method": "r²SCAN", "program": "dft", "energy_above_hull_meV_per_atom": 3, "magnetic_order": "antiferromagnetic"}, "notes_on_the_results": {"notes": ["It isn't an altermagnet, since a translation takes one spin's atoms to the other's, which makes the two spins' bands the same at every k-point. None of the orders that were searched is one.", "The remaining notes are on the crystal's structure and ground state.", "In its magnetic order, a distortion shifts atoms by up to 0.06 Å, which is averaged out in the structure that is given.", "Without a U, the gap in r²SCAN of a compound with moments on an open d shell can be several times too narrow."]}}